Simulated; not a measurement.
{"formula": "CdCl2", "space_group": "R-3m", "property": "the gap in a hybrid made for molecules, with unscreened exchange at long range", "method": {"name": "a long-range corrected hybrid, starting from the crystal as relaxed in r²SCAN+rVV10", "program": "dft", "settings": {"hybrid": "LC-wPBE"}, "run_in": "LC-ωPBE", "as_run": ["The DFT code calculated the crystal as relaxed in r²SCAN+rVV10, with no atom moved, in LC-ωPBE, which has no exact exchange at short range and 100% at long range, on PBE."], "in_general": "CAM-B3LYP (Yanai et al., 2004) and LC-ωPBE (Vydrov and Scuseria, 2006) lack a crystal's screening. Spin–orbit coupling and zero-point motion are left out. Allowing for those, in our tests CAM-B3LYP's gaps were 1 to 3 eV too wide in semiconductors and main-group oxides, and LC-ωPBE's 4 to 5, reaching 5 and 7 with partly filled d shells. CAM-B3LYP was within about 1 eV in alkali halides and alkaline-earth fluorides. The DFT code gives the levels and the moments. Our own scripts find the band edges, taking levels between the k-mesh's points from a like hybrid of shorter range."}, "notes": ["The DFT code calculated the crystal as relaxed in r²SCAN+rVV10, with no atom moved, in LC-ωPBE, which has no exact exchange at short range and 100% at long range, on PBE."], "structure": {"cell": {"a": 3.833, "c": 17.451}, "sites": [["Cd", "3a", 0, 0, 0], ["Cl", "6c", 0, 0, 0.2511]], "relaxed_in": "r²SCAN+rVV10", "starting_structure": "a measured one from the Crystallography Open Database"}, "values": {"band_gap_by_LC-ωPBE_in_eV": 10.34}, "notes_on_the_results": {"notes": ["Band gap (LC-ωPBE): 10.34 eV, indirect, from the zone-boundary point k = (0, 0.5, 1) to Γ. The least direct gap is 10.52 eV, at Γ. r²SCAN+rVV10's own gap is 4.11 eV, and its least direct gap is 4.33 eV. Here k is in the reciprocal axes of the conventional cell."]}, "run_times": {"this_calculation": ["LC-ωPBE single point (3 atoms, 108 k-points): 8 s on 16 vCPUs (AMD EPYC).", "The DFT code, double-range-separated hybrid single point with band energies (3 atoms, 108 k-points, bands at 3 k-points): 11 s on 16 vCPUs (AMD EPYC).", "Together these used 5.1 vCPU-minutes."]}}